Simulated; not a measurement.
{"formula": "CdMn2O4", "space_group": "I4_1/amd", "property": "magnetic ordering temperature, exchange couplings and magnons", "method": {"name": "r²SCAN linear response, with a classical Monte Carlo", "program": "The DFT code and UppASD 6.0.2"}, "notes": ["These values belong to the calculated collinear order, which may well not be the real one, and another order would have others.", "The spins are turned slightly, with all the electrons free to relax, and the energy is mapped on E = −Σ J e·e over pairs of unit vectors, so a positive J favours parallel spins.", "The response leaves out the U with which the crystal was relaxed.", "The model leaves out anisotropy, which can hold a collinear order against a small gain.", "The Curie–Weiss temperature is much rougher than an ordering temperature, and can have the wrong sign where couplings compete.", "A coupling's neighbours are the number of such pairs that an atom of its first site has, on average.", "With the same couplings, quantum spins S would have mean-field and Curie–Weiss temperatures (S + 1)/S times as large as these classical ones.", "The remaining notes are on the crystal's structure and ground state.", "In our tests on oxides, the gap in r²SCAN with a U missed measured ones by 0.5 eV on average, and was about as often too wide as too narrow.", "r²SCAN+U can choose the wrong magnetic order, or give one to a crystal that really has none."], "caution": "Some of these results are doubtful; see the notes after them.", "values": {"neel_temperature_K": null, "mean_field_temperature_K": null, "curie_weiss_temperature_K": -226, "model_keeps_the_order": false, "magnon_bandwidth_meV": null, "mean_spins_with_what_they_induce_μB": {"Mn": 3.95}, "chief_couplings": [{"pair": "Mn–Mn", "distance_Å": 2.92, "neighbours": 2, "spins": "opposed", "J_meV": -23.4}, {"pair": "Mn–Mn", "distance_Å": 3.22, "neighbours": 2, "spins": "opposed", "J_meV": -4.0}, {"pair": "Mn–Mn", "distance_Å": 3.22, "neighbours": 2, "spins": "parallel", "J_meV": -2.2}, {"pair": "Mn–Mn", "distance_Å": 5.23, "neighbours": 8, "spins": "half opposed", "J_meV": 0.2}, {"pair": "Mn–Mn", "distance_Å": 5.84, "neighbours": 2, "spins": "parallel", "J_meV": -0.6}, {"pair": "Mn–Mn", "distance_Å": 5.84, "neighbours": 2, "spins": "parallel", "J_meV": -0.2}, {"pair": "Mn–Mn", "distance_Å": 6.43, "neighbours": 2, "spins": "parallel", "J_meV": 0.33}, {"pair": "Mn–Mn", "distance_Å": 6.43, "neighbours": 2, "spins": "parallel", "J_meV": 0.24}, {"pair": "Mn–Mn", "distance_Å": 6.43, "neighbours": 4, "spins": "parallel", "J_meV": 0.06}]}, "measured": ["Measured on CdMn2O4 (spinel, I41/amd): Curie-Weiss temperature -470 K."], "structure": {"origin_choice": 2, "cell": {"a": 5.837, "c": 9.866}, "sites": [["Cd", "4a", 0, 0.75, 0.125], ["Mn", "8d", 0, 0, 0.5], ["O", "16h", 0, 0.0335, 0.2656]], "relaxed_in": "r²SCAN+U (U = 1.7 eV on Mn)", "starting_structure": "a calculated one from the Materials Project"}, "ground_state": {"method": "r²SCAN+U", "program": "dft", "energy_above_hull_meV_per_atom": 0, "magnetic_order": "antiferromagnetic"}, "notes_on_the_results": {"notes": ["In this calculation it is an insulator.", "All of one atom's couplings add up to: Mn +50.4 meV. In such a sum each counts as positive where it favours this order. The model fades them out between 7 and 14 Å, and each sum is of the faded ones, though the chief couplings are given whole. Pairs that the crystal's symmetry relates have different couplings in this order, which no Heisenberg model on a rigid lattice would give. One cause may be that the order strains the cell, so that the pairs' lengths differ from those listed by up to 0.02 Å. The couplings are therefore averaged for all but the magnons, and then add up to: Mn +46.7 meV. In the model, parallel spins lie 53 meV per spin above this order, with the structure held.", "Cooled in UppASD, the model ends in a spiral or canted state, 0.71 meV per spin below this order. That gain is 2.9% of the cooled state's energy. In that state the Mn–Mn pairs at 3.22 Å that are opposed in this order have a mean cosine of 0.00, and the Mn–Mn pairs at 3.22 Å that are parallel in this order have a mean cosine of 0.00.", "In a classical Monte Carlo (UppASD) the cooled state orders at 36 K, against 186 K in mean field. Since that state isn't the collinear order that was calculated, neither of its temperatures is given as a value. Couplings from small turns may not hold so far from the calculated order, so they suggest only that turning some spins would lower it.", "The response is on a k-mesh of 125 points, with a smearing of 0.05 eV.", "For Cr, Mn, Fe and Ni, r²SCAN's couplings are usually too strong (judging by Alaei et al., arXiv:2504.15764). Classical spins order too low, which partly hides that in the temperature.", "The remaining notes are on the crystal's structure and ground state.", "Learned potentials relaxed some other structures of this formula and put them higher, and DFT didn't calculate them, so one may still be lower.", "In its magnetic order, a distortion strains the crystal by up to 0.6%, which is averaged out in the structure that is given."]}, "run_times": {"this_property": ["r²SCAN single point (14 atoms, 5×5×5 k-mesh, spin-polarised, light settings): 12 s on 16 vCPUs (AMD EPYC).", "r²SCAN single point with exchange couplings (14 atoms, 5×5×5 k-mesh, spin-polarised): 2.4 min on 16 vCPUs (Intel Xeon).", "UppASD, classical Heisenberg Monte Carlo temperature scan with the model's ground state and spin waves (4 spins and 540 couplings per cell, supercells of some thousands of spins): 2.9 min on 2 vCPUs (AMD EPYC).", "Together these used 48 vCPU-minutes."]}}